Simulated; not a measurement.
{"material": "amorphous Al₀.₉B₀.₁O₁.₂₉N₀.₁₄ on GaN", "family": "amorphous insulators on GaN and silicon carbide", "design": {"channel": "GaN", "host": "Al", "guest": "B", "share": 0.1, "nitrogen": 0.1}, "what": "one cell of amorphous Al₀.₉B₀.₁O₁.₂₉N₀.₁₄", "formula": "Al46B5N7O66", "method": "Quenched from the melt with the learned potential PET-MAD, which also gave the vibrations, and relaxed with its cell in r²SCAN (our DFT code). The gap with vibrations is from one snapshot, so its difference from the gap at rest is noisy. A gap is at Γ. It passes over one filled level for every 20 anions, and up to as many empty ones that are spread over fewer than ten atoms. The optical permittivity is from r²SCAN in VASP.", "check_against_measurements": {"summary": "Barriers for holes were compared with 18 photoemission values from three groups, mostly of simple oxides on GaN. A change of insulator within one group's values was 0.63 eV off, against 1.03 eV for predicting no change, but among the metal oxides alone it was hardly better than predicting no change. Barriers for electrons failed the same check (1.6 eV off, no better than no change), and oxynitrides, the interface's own dipole and the other properties are unchecked.", "properties": {"barrier for holes": {"bar": "missed, with an error in a change of 0.63 eV, where 0.5 was allowed and predicting no change gives 1.03", "least_change_taken_as_resolved": "0.65 eV"}}, "failed": {"barrier for electrons": "an error in a change of 1.63 eV, against a bar of 0.50 and 1.60 for predicting no change"}}, "known_limit": "Against 12 measured cases on GaN and SiC, ten of this method's conduction edges were within about 0.8 eV, as often high as low. MgO's was about 3 eV too low, and that of an oxide of Al and Ti 1.5 eV too high. So a change in the barrier for electrons between insulators was no better than predicting none.", "caveats": ["By our own rule, a cell is partly crystallised if its cations' strongest Bragg peak is over half a perfect crystal's. Glassy ones have 0.15 to 0.4 of it, and some lie between.", "The hybrid's gaps of these glasses can miss those of real films by about 2 eV either way. Silica's is 9.9 eV against a measured 8.9 (Afanas'ev and Stesmans, 2000), and MgO's barriers on GaN are 2.3 eV for holes and 0.1 for electrons, against a measured 1.2 and 2.8 (Supardan and colleagues, 2019)."], "quench_ps": 14.4, "partly_crystallised": false, "gap_ev": {"r2scan": 4.303, "hse06": 5.34, "dielectric_dependent_pbe0": 7.169, "dielectric_dependent_pbe0_with_vibrations": 7.07}, "cations": {"Al": {"anions_around": 4.348, "median_bond_angstrom": 1.806}, "B": {"anions_around": 2.8, "median_bond_angstrom": 1.374}}, "largest_force_left_ev_angstrom": 0.052, "structure_from_learned_potential": {"lattice_angstrom": [[11.445, 0.0, 0.0], [0.0, 11.445, 0.0], [0.0, 0.0, 11.445]], "sites_fractional": [["O", 0.9885, 0.6603, 0.8784], ["O", 0.9477, 0.5515, 0.3814], ["O", 0.1015, 0.4054, 0.2878], ["O", 0.4385, 0.9485, 0.2904], ["Al", 0.4136, 0.792, 0.2849], ["O", 0.2007, 0.5301, 0.7928], ["Al", 0.6655, 0.5277, 0.0015], ["O", 0.7857, 0.7257, 0.7486], ["Al", 0.833, 0.353, 0.1144], ["O", 0.4842, 0.574, 0.4374], ["O", 0.0572, 0.6231, 0.6258], ["O", 0.5958, 0.7878, 0.9152], ["Al", 0.0606, 0.7807, 0.9486], ["N", 0.19, 0.9501, 0.6217], ["Al", 0.9887, 0.2304, 0.5552], ["O", 0.3981, 0.1598, 0.9271], ["Al", 0.5121, 0.2539, 0.1714], ["Al", 0.3401, 0.9042, 0.6669], ["Al", 0.1359, 0.0427, 0.1194], ["Al", 0.3405, 0.9672, 0.4159], ["Al", 0.4801, 0.5438, 0.8561], ["B", 0.8639, 0.0514, 0.6027], ["Al", 0.941, 0.9233, 0.7926], ["Al", 0.4688, 0.2998, 0.9193], ["O", 0.8868, 0.7595, 0.302], ["Al", 0.5163, 0.1065, 0.7942], ["Al", 0.2928, 0.1969, 0.2865], ["O", 0.9909, 0.0503, 0.0709], ["Al", 0.8205, 0.6441, 0.3887], ["O", 0.0114, 0.2117, 0.4035], ["O", 0.1924, 0.9135, 0.1808], ["Al", 0.6923, 0.4393, 0.2776], ["O", 0.7612, 0.9728, 0.1021], ["O", 0.4504, 0.1793, 0.3318], ["B", 0.2107, 0.4228, 0.3624], ["O", 0.1487, 0.154, 0.2194], ["Al", 0.89, 0.926, 0.0482], ["Al", 0.518, 0.5111, 0.5719], ["O", 0.1973, 0.5174, 0.434], ["O", 0.0378, 0.9479, 0.3402], ["O", 0.8408, 0.8804, 0.9067], ["O", 0.6328, 0.507, 0.8467], ["Al", 0.5224, 0.9187, 0.9023], ["Al", 0.0886, 0.2429, 0.7966], ["N", 0.1234, 0.6849, 0.2486], ["O", 0.0748, 0.7698, 0.4605], ["O", 0.56, 0.359, 0.279], ["O", 0.9837, 0.3838, 0.5244], ["O", 0.8535, 0.4234, 0.9362], ["O", 0.9968, 0.8158, 0.6963], ["O", 0.8257, 0.7412, 0.5098], ["Al", 0.4633, 0.7211, 0.0056], ["Al", 0.0103, 0.478, 0.6426], ["O", 0.3898, 0.6727, 0.8757], ["O", 0.4275, 0.8777, 0.0128], ["N", 0.538, 0.3533, 0.5436], ["O", 0.7934, 0.2105, 0.0535], ["O", 0.3901, 0.4259, 0.8996], ["N", 0.1975, 0.5027, 0.0585], ["Al", 0.5496, 0.0566, 0.3059], ["O", 0.4357, 0.5527, 0.6986], ["Al", 0.2218, 0.6459, 0.1205], ["Al", 0.9269, 0.855, 0.4315], ["Al", 0.2844, 0.8759, 0.0629], ["O", 0.0059, 0.3607, 0.7411], ["Al", 0.7252, 0.4978, 0.7206], ["B", 0.1467, 0.0558, 0.6383], ["N", 0.102, 0.162, 0.6565], ["Al", 0.0897, 0.6188, 0.3983], ["O", 0.875, 0.5313, 0.7071], ["O", 0.5579, 0.3085, 0.0377], ["O", 0.4212, 0.9582, 0.5452], ["O", 0.2887, 0.8242, 0.3786], ["N", 0.3031, 0.3434, 0.3528], ["O", 0.9703, 0.7968, 0.0787], ["O", 0.2578, 0.041, 0.0227], ["B", 0.5699, 0.6238, 0.3693], ["O", 0.1992, 0.758, 0.0051], ["Al", 0.9437, 0.1869, 0.021], ["Al", 0.1466, 0.8338, 0.3124], ["Al", 0.7089, 0.7352, 0.6132], ["Al", 0.0898, 0.0934, 0.353], ["O", 0.9595, 0.5516, 0.117], ["O", 0.4351, 0.9653, 0.7806], ["O", 0.5918, 0.1054, 0.6553], ["Al", 0.6131, 0.2648, 0.6516], ["Al", 0.6855, 0.0925, 0.0535], ["O", 0.0596, 0.9195, 0.8899], ["Al", 0.7434, 0.7638, 0.8907], ["O", 0.9865, 0.3159, 0.0961], ["O", 0.6164, 0.8496, 0.6185], ["Al", 0.9648, 0.3808, 0.3682], ["O", 0.2426, 0.0822, 0.395], ["O", 0.6311, 0.0253, 0.4238], ["O", 0.5279, 0.5854, 0.0227], ["Al", 0.4615, 0.3292, 0.4037], ["Al", 0.125, 0.788, 0.6132], ["O", 0.7432, 0.3406, 0.7191], ["Al", 0.8704, 0.3274, 0.8123], ["O", 0.3603, 0.1934, 0.1299], ["N", 0.6864, 0.5727, 0.3565], ["Al", 0.2333, 0.4403, 0.9138], ["O", 0.8545, 0.1704, 0.5856], ["O", 0.6035, 0.0495, 0.9179], ["B", 0.3383, 0.1333, 0.0256], ["O", 0.9509, 0.2017, 0.8702], ["Al", 0.08, 0.4361, 0.1355], ["O", 0.1837, 0.2944, 0.8979], ["O", 0.8349, 0.362, 0.2787], ["O", 0.7193, 0.4549, 0.1232], ["Al", 0.9073, 0.5652, 0.9706], ["O", 0.6537, 0.5844, 0.6161], ["O", 0.8558, 0.0156, 0.7154], ["Al", 0.3064, 0.6267, 0.7479], ["Al", 0.9737, 0.6923, 0.1923], ["O", 0.2736, 0.7567, 0.671], ["O", 0.7733, 0.6422, 0.9824], ["O", 0.543, 0.7258, 0.3133], ["Al", 0.9374, 0.6756, 0.7242], ["O", 0.5925, 0.1197, 0.1722], ["O", 0.3597, 0.7303, 0.1478], ["O", 0.8916, 0.977, 0.5136], ["O", 0.5321, 0.2594, 0.7876], ["Al", 0.5808, 0.9821, 0.5576]]}, "structure_after_r2scan": {"lattice_angstrom": [[11.481, -0.309, -0.162], [-0.309, 11.214, -0.317], [-0.162, -0.317, 11.242]], "sites_fractional": [["O", 0.9851, 0.6638, 0.8906], ["O", 0.9516, 0.5524, 0.3902], ["O", 0.1042, 0.4118, 0.2917], ["O", 0.4336, 0.9497, 0.2587], ["Al", 0.4146, 0.7947, 0.2905], ["O", 0.1876, 0.5089, 0.7668], ["Al", 0.6449, 0.4986, 0.9986], ["O", 0.7892, 0.7325, 0.7546], ["Al", 0.8362, 0.3624, 0.1107], ["O", 0.4849, 0.5762, 0.4351], ["O", 0.0592, 0.6392, 0.6405], ["O", 0.5916, 0.7792, 0.9063], ["Al", 0.0535, 0.7914, 0.9682], ["N", 0.2056, 0.9535, 0.6296], ["Al", 0.0055, 0.2368, 0.5626], ["O", 0.3998, 0.1571, 0.9309], ["Al", 0.5114, 0.2754, 0.1387], ["Al", 0.3532, 0.9007, 0.6426], ["Al", 0.1181, 0.0282, 0.0917], ["Al", 0.3516, 0.0033, 0.3964], ["Al", 0.4757, 0.5445, 0.8447], ["B", 0.8727, 0.0522, 0.627], ["Al", 0.941, 0.9406, 0.8257], ["Al", 0.4573, 0.2951, 0.89], ["O", 0.8841, 0.7556, 0.3101], ["Al", 0.5515, 0.0862, 0.7702], ["Al", 0.281, 0.2025, 0.2762], ["O", 0.9618, 0.0503, 0.1027], ["Al", 0.8265, 0.6415, 0.3997], ["O", 0.0029, 0.2138, 0.4038], ["O", 0.183, 0.9178, 0.1802], ["Al", 0.6934, 0.4357, 0.2822], ["O", 0.7303, 0.9615, 0.1211], ["O", 0.4346, 0.1586, 0.3489], ["B", 0.2172, 0.4327, 0.3669], ["O", 0.1419, 0.1523, 0.2016], ["Al", 0.8661, 0.9187, 0.0864], ["Al", 0.522, 0.5134, 0.5673], ["O", 0.2094, 0.5334, 0.4405], ["O", 0.0306, 0.9474, 0.3418], ["O", 0.8392, 0.8815, 0.9304], ["O", 0.6211, 0.4937, 0.8344], ["Al", 0.5208, 0.9099, 0.8954], ["Al", 0.0866, 0.2313, 0.8054], ["N", 0.1206, 0.6856, 0.2509], ["O", 0.0787, 0.7792, 0.4696], ["O", 0.5539, 0.3532, 0.2739], ["O", 0.0095, 0.393, 0.5386], ["O", 0.8467, 0.401, 0.9307], ["O", 0.0122, 0.8328, 0.7338], ["O", 0.8424, 0.7435, 0.5264], ["Al", 0.4537, 0.7164, 0.0066], ["Al", 0.0415, 0.4844, 0.6769], ["O", 0.3728, 0.6608, 0.8741], ["O", 0.4279, 0.8758, 0.0074], ["N", 0.5393, 0.3535, 0.5373], ["O", 0.7855, 0.2065, 0.0532], ["O", 0.3794, 0.4192, 0.8711], ["N", 0.1926, 0.5042, 0.051], ["Al", 0.5466, 0.0639, 0.2834], ["O", 0.4317, 0.5557, 0.6868], ["Al", 0.2147, 0.6523, 0.1179], ["Al", 0.9352, 0.8603, 0.4411], ["Al", 0.2939, 0.8848, 0.0773], ["O", 0.0077, 0.3514, 0.7554], ["Al", 0.7312, 0.4941, 0.7232], ["B", 0.1641, 0.0602, 0.6399], ["N", 0.1174, 0.1655, 0.6564], ["Al", 0.0963, 0.6249, 0.4037], ["O", 0.8837, 0.5306, 0.7222], ["O", 0.5529, 0.3428, 0.0096], ["O", 0.433, 0.97, 0.5269], ["O", 0.293, 0.8435, 0.3769], ["N", 0.3038, 0.35, 0.3532], ["O", 0.9601, 0.7975, 0.0963], ["O", 0.2634, 0.0385, 0.0287], ["B", 0.5712, 0.6288, 0.3701], ["O", 0.1956, 0.7641, 0.0075], ["Al", 0.9328, 0.179, 0.0291], ["Al", 0.1475, 0.8445, 0.3157], ["Al", 0.7158, 0.7372, 0.6148], ["Al", 0.0796, 0.0986, 0.3373], ["O", 0.9507, 0.5408, 0.1141], ["O", 0.454, 0.954, 0.7624], ["O", 0.624, 0.1003, 0.6349], ["Al", 0.6106, 0.2621, 0.637], ["Al", 0.6817, 0.0846, 0.0543], ["O", 0.0621, 0.9465, 0.9383], ["Al", 0.7396, 0.7553, 0.8992], ["O", 0.9835, 0.3138, 0.0993], ["O", 0.6223, 0.8444, 0.5894], ["Al", 0.9694, 0.3831, 0.3778], ["O", 0.2294, 0.0909, 0.3877], ["O", 0.6371, 0.0268, 0.394], ["O", 0.5216, 0.5832, 0.0135], ["Al", 0.4575, 0.3229, 0.3996], ["Al", 0.127, 0.796, 0.6291], ["O", 0.7399, 0.3348, 0.7088], ["Al", 0.8666, 0.2956, 0.7933], ["O", 0.3591, 0.2149, 0.13], ["N", 0.6852, 0.5774, 0.3604], ["Al", 0.2295, 0.4352, 0.9069], ["O", 0.8804, 0.1781, 0.6336], ["O", 0.6141, 0.0429, 0.9089], ["B", 0.3371, 0.1388, 0.0265], ["O", 0.9518, 0.1759, 0.8745], ["Al", 0.081, 0.4367, 0.1358], ["O", 0.187, 0.2827, 0.91], ["O", 0.834, 0.3636, 0.2839], ["O", 0.7167, 0.4522, 0.1273], ["Al", 0.897, 0.5534, 0.9603], ["O", 0.6615, 0.5825, 0.6192], ["O", 0.8456, 0.0001, 0.7291], ["Al", 0.2999, 0.6199, 0.7321], ["Al", 0.9673, 0.685, 0.1989], ["O", 0.2793, 0.7538, 0.661], ["O", 0.7641, 0.6251, 0.9765], ["O", 0.5438, 0.7316, 0.3171], ["Al", 0.938, 0.6854, 0.7321], ["O", 0.5765, 0.1366, 0.1515], ["O", 0.3583, 0.7298, 0.1478], ["O", 0.9018, 0.9901, 0.5256], ["O", 0.5244, 0.2371, 0.7663], ["Al", 0.5942, 0.9767, 0.5275]]}, "run_times": ["r²SCAN and HSE06 on the channel's crystal in our DFT code (4 atoms): 11 s on 16 vCPUs (Intel Xeon).", "melt, quench and vibrations of the glass with PET-MAD, 6 runs (124 atoms): 2,719 to 2,850 s each on 4 vCPUs (AMD EPYC).", "r²SCAN relaxation of the glass in our DFT code, 6 runs (124 atoms): 124 to 385 s each on 16 vCPUs (AMD EPYC, Intel Xeon).", "levels of the glass in our DFT code, once with HSE06 and twice with dielectric-dependent PBE0, 6 runs (124 atoms): 213 to 291 s each on 16 vCPUs (Intel Xeon).", "melt and quench of the insulator on the channel with PET-MAD, 10 runs (310 atoms): 1,317 to 3,810 s each on 16 vCPUs (AMD EPYC, Intel Xeon).", "r²SCAN relaxation of the stack in our DFT code, 10 runs (400 atoms): 269 to 1,374 s each on 16 vCPUs (AMD EPYC, Intel Xeon)."]}